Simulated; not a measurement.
{"formula": "BaRh2Ga2", "space_group": "I4/mmm", "property": "orbital make-up of the electronic states", "method": {"name": "r²SCAN, with Löwdin's projections of the states", "program": "our DFT code", "known_error": "In our tests on 61 crystals, our DFT code and VASP agreed within 0.05 eV on a centre and 1 point on a share nine times in ten, but another choice of orbitals often changes a share by 10 to 60% of itself, and typically moves a centre by 0.1 eV, or by 0.3 for an early metal's d and 0.7 for a metal's p."}, "notes": ["Our DFT code projects the states on free atoms' orbitals, made orthogonal by Löwdin's method, and our own script averages over energy, so counts and shares are approximate.", "A shell's centre is the mean energy of the middle 80% of its filled states, over all its element's atoms, and its marks are the means around their 10% and 90% points. Its count includes its share of the bonds, so a formally empty shell has one too.", "Energies are from the Fermi level, and states are counted down to −12 eV, or −17 for Ba 5p, Ga 4s and Ga 4p. A shell may have gaps between its marks, so its centre is a mean and needn't be a level. Weight in a distant band can pull a mark far out, and the centre too.", "Densities of states are of both spins, and are converged to about 5%, except beside narrow peaks and in dips. Those at the Fermi level are averaged over about 0.1 eV, so beside a steep edge they take in its tail.", "The rest of the states lies in shells that aren't named, such as most elements' outer s, or in no orbital, as between the atoms. Most metals' empty p shells aren't projected on, so their neighbours' counts and shares take in part of that weight.", "The empty d shell of Ba is projected on for the shares, and not for the counts.", "The d shell of Ba is wide enough to take in part of the neighbours' states, so its weight at the Fermi level can be too high.", "These states are calculated without spin–orbit coupling, which would split Ba 5p."], "structure": {"cell": {"a": 4.424, "c": 10.597}, "sites": [["Ba", "2a", 0, 0, 0], ["Rh", "4d", 0, 0.5, 0.25], ["Ga", "4e", 0, 0, 0.3535]], "relaxed_in": "r²SCAN", "starting_structure": "a calculated one from the Open Quantum Materials Database"}, "values": {"filled_shells": {"Ba 5p": {"electrons_per_atom": 5.9, "centre_eV": -13.41, "lower_mark_eV": -13.6, "upper_mark_eV": -12.4}, "Rh 4d": {"electrons_per_atom": 8.5, "centre_eV": -2.35, "lower_mark_eV": -4.0, "upper_mark_eV": -1.3}, "Ga 4s": {"electrons_per_atom": 1.3, "centre_eV": -6.59, "lower_mark_eV": -7.7, "upper_mark_eV": -3.0}, "Ga 4p": {"electrons_per_atom": 2.2, "centre_eV": -2.62, "lower_mark_eV": -6.3, "upper_mark_eV": -0.7}}, "states_at_the_fermi_level_per_eV_per_atom": 0.29, "mean_states_per_eV_per_atom_in_ranges_from_the_fermi_level": {"−1.5 to 0 eV": 0.6, "−0.3 to 0 eV": 0.2, "0 to 0.3 eV": 0.43, "0 to 1.5 eV": 0.57}, "shares_at_the_fermi_level_percent": {"Ga 4p": 37, "Rh 4d": 28, "Ba 5d": 21, "Ga 4s": 7, "the rest": 7}, "states_at_the_fermi_level_per_eV_per_atom_of_its_element": {"Ba 5d": 0.3, "Rh 4d": 0.2, "Ga 4s": 0.047, "Ga 4p": 0.27}}, "ground_state": {"method": "r²SCAN", "program": "our DFT code", "energy_above_hull_meV_per_atom": 37, "magnetic_order": "none"}, "notes_on_the_results": {"notes": ["Within 1.5 eV of the Fermi level the density of states, per eV and atom and averaged over about 0.1 eV, is highest (1.43) at the lower end of that range. Within 1.5 eV of the Fermi level it is lowest (0.19) at −0.20 eV.", "The remaining notes are on the crystal's structure and ground state.", "The crystal lies 37 meV per atom above another structure of this formula, one built by analogy with a form of SrRh₂Ga₂, in space group Fddd."]}, "run_times": {"this_property": ["Our DFT code, r²SCAN single point with density of states, 2 runs (5 atoms, 9×9×9 k-mesh, 16×16×16 k-mesh for the density of states): 54 to 57 s each on 4 vCPUs (Intel Xeon).", "Of these, the runs added for the analysis of the shells (methods run: r²SCAN) used 3.6 vCPU-minutes.", "Of these, the runs added for the analysis of the Fermi level (methods run: r²SCAN) used 3.8 vCPU-minutes.", "A calculation may also rest on runs that weren't added for it."]}}